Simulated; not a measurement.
{"formula": "SmCoGa4", "space_group": "Cmcm", "property": "optical response and colour of a metal", "method": {"name": "r²SCAN", "program": "our DFT code", "known_error": "In our tests on 21 metals, its reflectance near 633 nm missed the measured one by 4 percentage points in the median, but by 19 to 28 in copper, TiN and AuAl₂, and in an earlier test by 38 in VN."}, "notes": ["The spectrum is that of independent particles, without local fields or spin–orbit coupling. The free electrons' damping isn't calculated, but taken as 0.1 eV. The transitions between bands are smeared by 0.1 eV, and their lifetimes, which would smooth peaks and dips, are left out.", "A reflectance is a flat surface's at normal incidence, and the colour is that of its mirror reflection in daylight. They and ε are means over polarisations. The film is free-standing and has that mean ε, and the sunlight is AM1.5G. The sphere is far smaller than the wavelength, and a value for a range is a mean over photon energy.", "The 4f electrons of Sm are held in the core, so every transition from or to them is missing.", "The lowest plasmon is taken as the first energy at which ε₁ rises through zero with an ε₂ under 2, or under 5 if that zero is sharp. The strongest peak of energy loss can lie far higher. Over 8 eV ε₁ often grazes zero, so the plasmon can be many eV wide, and another zero could have counted. Its energy hasn't been tested against measurement.", "The remaining notes are on the crystal's structure and ground state.", "Sm is calculated as trivalent, with its 4f electrons held in the core, so their moment and levels are left out. Its PAW file is pslibrary's, regenerated with an added f projector that was set by agreement with VASP.", "r²SCAN puts the magnetic metals Cr, Fe and Co too low in energy beside many of their compounds, so one that has been made can seem unstable, most of all where that element is among its competing phases."], "values": {"unscreened_plasma_energy_of_free_electrons_eV": 4.43, "least_unscreened_plasma_energy_over_polarisations_eV": 2.82, "polarisation_of_plasmon_and_onset": "along a", "lowest_plasmon_eV": 14.66, "interband_onset_eV": null, "reflectance_percent": {"450 nm": 58, "550 nm": 58, "633 nm": 55, "650 nm": 56}, "permittivity_at_633_nm": {"ε1": 3.3, "ε2": 24}, "interband_ε2": {"0.5 eV": 45, "0.75 eV": 52, "1 eV": 40, "1.25 eV": 35, "1.5 eV": 27, "2 eV": 25, "3 eV": 19, "5 eV": 9.2}, "colour_CIELAB": {"L*": 81, "a*": -2, "b*": 0, "C*": 2}, "sunlight_absorbed_by_an_opaque_piece_percent": 39, "daylight_through_a_10_nm_film_percent": 17, "width_of_hyperbolic_range_eV": 0.0, "absorption_of_a_small_sphere_in_water_um2_per_um3": {"400 to 700 nm": 12, "700 to 1350 nm": 4.5}, "mean_interband_ε2_from_800_to_2500_nm": 40}, "structure": {"cell": {"a": 4.093, "b": 15.63, "c": 6.424}, "sites": [["Sm", "4c", 0, 0.3837, 0.25], ["Co", "4c", 0, 0.7229, 0.25], ["Ga", "4a", 0, 0, 0], ["Ga", "4c", 0, 0.5761, 0.25], ["Ga", "8f", 0, 0.1905, 0.052]], "relaxed_in": "r²SCAN", "starting_structure": "a measured one from the Crystallography Open Database"}, "ground_state": {"method": "r²SCAN", "program": "our DFT code", "energy_above_hull_meV_per_atom": 12, "magnetic_order_without_4f_moments": "none"}, "notes_on_the_results": {"notes": ["The free electrons' plasma energy is 4.43 eV (5.6 along a, 2.8 along b and 4.4 along c). The plasmon is given for light polarised along a, where the crystal conducts best. That polarisation's ε₁ first rises through zero at 1.98 eV, but with an ε₂ of 19 that is too damped to count as a plasmon. The lowest zero that is sharp, or has little loss, is the plasmon at 14.66 eV.", "For light polarised along a, the ε₂ of the transitions between bands is already over 1 at 0.3 eV, the lowest energy that is looked at, so no onset is given. A clear window, in which it stays under 1 just above the plasmon, is looked for only where the plasmon lies under 5 eV.", "At 633 nm, by axis, ε is −0.30 + 19i along a, 9.9 + 28i along b and 0.40 + 26i along c. Depending on the polarisation, it reflects 53% along a, 55% along b and 58% along c, a contrast of 4 points by the unrounded values.", "The absorption of a small sphere of it in water has no strong, clear peak between 0.5 and 5 eV, but rises to 58 μm² per μm³ by 5 eV. The sphere's plasmon needs ε₁ near −3.5 and a small ε₂.", "From 0.37 eV to 1.98 eV, ε₁ is negative for one polarisation and positive for another, and that is the widest of several such stretches. But to count as hyperbolic it has to be larger in size than ε₂ in both, and no such range is 0.05 eV wide. Within that stretch it comes nearest at 0.56 eV, where ε is −62 + 68i along a, 32 + 53i along b and −18 + 56i along c."]}, "run_times": {"this_property": ["Our DFT code, r²SCAN single point with independent-particle optics (12 atoms, 360 k-points, 81 empty bands): 78 min on 4 vCPUs (AMD EPYC)."]}}